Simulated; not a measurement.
{"formula": "Sr(NH2)2", "space_group": "I4_1/amd", "property": "band gap under pressure", "method": {"name": "r²SCAN, from cells of slightly less and more volume with the shape and atoms relaxed, at 0 K", "program": "dft", "known_error": "In our tests of r²SCAN on nine mostly stiff crystals without moments, the gap's dE/d ln V was on average 1.0 eV from the measured one and its dE/dP 7 meV per GPa, though a soft crystal's error per GPa can be many times that."}, "notes": ["The remaining notes are on the crystal's structure and ground state.", "The gap in r²SCAN is typically 20 to 30% too narrow, by our tests."], "caution": "Some of these results are doubtful; see the notes after them.", "values": {"gap_slope_with_pressure_meV_per_GPa": 55.9, "gap_slope_with_log_volume_eV": -1.6, "least_direct_gap_slope_with_log_volume_eV": -2.19, "hydrostatic_bulk_modulus_GPa": 28.6}, "structure": {"origin_choice": 2, "cell": {"a": 5.454, "c": 11.074}, "sites": [["Sr", "4a", 0, 0.75, 0.125], ["N", "8e", 0, 0.25, 0.1113], ["H", "16h", 0, 0.1028, 0.5815]], "relaxed_in": "r²SCAN", "starting_structure": "a measured one, of the deuterated compound, from the Crystallography Open Database"}, "ground_state": {"method": "r²SCAN", "program": "dft", "energy_above_hull_meV_per_atom": 0, "band_gap_eV": 2.79, "magnetic_order": "none"}, "notes_on_the_results": {"notes": ["With 2% less and more volume (steps of 0.02 in ln V), and the shape and atoms relaxed, the pressure changes by +0.60 and −0.54 GPa, which is a bulk modulus of 28.6 GPa. Each 1% of volume changes a by 0.27% and c by 0.46%.", "The r²SCAN gap changes by +33 meV when squeezed and by −31 meV when stretched, so dE/d ln V is −1.60 eV and dE/dP is 55.9 meV per GPa.", "The least direct gap changes by +45 meV when squeezed and by −43 meV when stretched, so its dE/d ln V is −2.19 eV and its dE/dP is 76.6 meV per GPa.", "Its elastic constants didn't settle whether the structure is mechanically stable, and these results are for it with its symmetry kept."]}, "run_times": {"this_property": ["r²SCAN relaxation in a fixed cell, 5 runs (14 atoms, 245 k-points): from 5 s (1 step) to 9 s (4 steps) on 16 vCPUs (AMD EPYC), summing to 32 s.", "r²SCAN single point with band energies, 3 runs (14 atoms, 75 k-points, bands at 41 k-points): 7 to 11 s each on 4 vCPUs (AMD EPYC), summing to 26 s.", "Together these used 10 vCPU-minutes."]}}